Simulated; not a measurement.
{"title": "Mn dissolved in RhSi", "series": ["Guests in RhSi, between the sites", "Guests in RhSi, on the Rh site", "Guests in RhSi, on the Si site", "Mn in silicides, between the sites", "Mn in silicides, on a metal's site", "Mn in silicides, on a non-metal's site"], "method": "Plane-wave PAW DFT in our DFT code, in a neutral periodic cell of the ideal crystal, of fixed size, at 0 K, with no zero-point energy or spin–orbit coupling. The learned potential PET-OMat-S 1.0 proposed starting structures, and gives none of the values. r²SCAN relaxed them with quicker settings: a 2×2×2 k-mesh, a smearing of 0.2 eV, coarser grids, larger cores for a host's late metals, and plane waves that fade out around 390 eV. r²SCAN's energies are single points at those structures, on a 6×6×5 mesh (interpolated from a coarser one) with that cutoff at 510 eV and a search for lower electronic and magnetic states, and are extrapolated from a smearing of 0.1 eV to none. PBEsol, RPBE and optB86b-vdW gave single points on the coarse mesh, with spin only where r²SCAN has moments and with those structures stretched to each one's own lattice, and take r²SCAN's correction for the mesh.", "definitions": "A solution energy is that of putting one guest atom in the crystal, and is positive where that costs energy. The guest comes from face-centred cubic Mn (not the measured α phase), begun antiferromagnetic, whose atoms' moments, in μB, are 3.7 in r²SCAN, 0.8 in PBEsol, 2.1 in RPBE and 1.3 in optB86b-vdW. A removed host atom goes to a reservoir at either of two limits. Each is where the host meets that pure element (face-centred cubic Rh; diamond-cubic Si) or, if that comes first, where the other element's vacancies cost nothing. Each method has its own limits, which are named as in r²SCAN. These are outer bounds, which ignore antisites, the host's other compounds and any that the guest would form. A relaxation volume is by how much the defect would swell the crystal at a fixed shape (which the bulk modulus also assumes), from the cell's pressure. The strain energy is roughly what that swelling would take off the solution energy, and hasn't been taken off. A route's highest saddle includes the making of any vacancy, and so is its activation energy in equilibrium, along its easiest direction. Routes and sites that aren't listed aren't compared, and may be lower.", "known_errors": "These solution energies haven't been checked against measurements. Interstitials' barriers in compounds haven't been checked against measurements. In compounds, activation energies were on average 51% off the measured ones, and 9 of 10 were too high. That misses our mark for the values. In tests, a final mesh 1.6 times as dense moved 9 solution energies by 0.03 eV on average (0.9% of their size, and 0.06 eV at most). Cells of twice the size moved 15 solution energies by 0.05 eV on average (1.4% of their size, and 0.19 eV at most). VASP in our DFT code's place moved 9 solution energies by 0.01 eV on average (0.3% of their size, and 0.03 eV at most).", "doubts": ["Some of these results are doubtful; see the notes after them."], "host": {"name": "RhSi", "structure": "MnP type", "space_group": "Pnma (62)", "r²SCAN lattice constants, Å": [5.545, 3.092, 6.376], "r²SCAN bulk modulus, GPa": 218, "supercell": "96 sites, at least 11.26 Å from their images", "formation energy, eV per atom": {"r²SCAN": -0.85, "PBEsol": -0.89, "RPBE": -0.79, "optB86b-vdW": -0.78}, "r²SCAN mean Bader charges, e": {"Rh": -0.81, "Si": 0.81}, "r²SCAN chemical potentials, in eV from the pure elements'": {"Rh-rich": {"Rh": 0.0, "Si": -1.69}, "Si-rich": {"Rh": -1.69, "Si": 0.0}}}, "sites": {"on the Rh site": {"solution energy, eV": {"against pure Rh": {"r²SCAN": 1.14, "PBEsol": 1.36, "RPBE": 1.13, "optB86b-vdW": 1.24}, "Rh-rich": {"r²SCAN": 1.14, "PBEsol": 1.36, "RPBE": 1.13, "optB86b-vdW": 1.24}, "Si-rich": {"r²SCAN": -0.55, "PBEsol": -0.41, "RPBE": -0.45, "optB86b-vdW": -0.33}}, "agreement": "r²SCAN, PBEsol, RPBE and optB86b-vdW put its value against pure Rh from 1.13 to 1.36 eV, a spread of 20% of r²SCAN's value.", "in r²SCAN": {"guest's nearest atoms' distances, Å": {"Si": [2.43, 2.43, 2.48, 2.48, 2.55, 2.55], "Rh": [2.75, 2.8, 2.94, 2.94, 3.11, 3.11]}, "guest's Bader charge, e": 0.55, "guest's Bader volume, Å³": 11.0, "guest's moment, μB": 2.97, "relaxation volume, Å³": 0.2, "those distances in the perfect crystal, Å": {"Si": [2.41, 2.41, 2.42, 2.47, 2.51, 2.51], "Rh": [2.84, 2.84, 3.01, 3.01, 3.09, 3.09]}, "guest's distance from the site, Å": 0.02, "largest move of a host atom, Å": 0.09, "strain energy of the fixed cell, eV": 0.0, "atoms around the guest (x y z from it, Å)": "Si -1.03 -1.54 1.56; Si -1.03 1.54 1.56; Si -1.82 0.00 -1.69; Si 0.96 0.00 2.29; Si 1.76 -1.60 -0.92; Si 1.76 1.60 -0.92; Rh 2.69 0.00 0.58; Rh -2.73 0.00 0.60; Rh -0.03 -1.52 -2.52; Rh -0.03 1.52 -2.52; Rh 0.00 -3.11 0.03; Rh 0.00 3.11 0.03"}}, "on the Si site": {"solution energy, eV": {"against pure Si": {"r²SCAN": 1.95, "PBEsol": 2.8, "RPBE": 2.17, "optB86b-vdW": 2.44}, "Rh-rich": {"r²SCAN": 0.26, "PBEsol": 1.03, "RPBE": 0.59, "optB86b-vdW": 0.87}, "Si-rich": {"r²SCAN": 1.95, "PBEsol": 2.8, "RPBE": 2.17, "optB86b-vdW": 2.44}}, "agreement": "r²SCAN, PBEsol, RPBE and optB86b-vdW put its value against pure Si from 1.95 to 2.80 eV, a spread of 44% of r²SCAN's value.", "in r²SCAN": {"guest's nearest atoms' distances, Å": {"Rh": [2.52, 2.54, 2.54, 2.58, 2.6, 2.6], "Si": [2.65, 2.65, 3.05, 3.05]}, "guest's Bader charge, e": 0.83, "guest's Bader volume, Å³": 10.7, "guest's moment, μB": 3.97, "relaxation volume, Å³": 3.8, "those distances in the perfect crystal, Å": {"Rh": [2.41, 2.41, 2.42, 2.47, 2.51, 2.51], "Si": [2.66, 2.66, 3.09, 3.09]}, "guest's distance from the site, Å": 0.02, "largest move of a host atom, Å": 0.13, "strain energy of the fixed cell, eV": 0.01, "atoms around the guest (x y z from it, Å)": "Rh 1.82 0.00 -1.74; Rh -1.10 1.62 1.61; Rh -1.10 -1.62 1.61; Rh -1.06 0.00 -2.35; Rh 1.74 1.67 0.97; Rh 1.74 -1.67 0.97; Si -2.07 1.50 -0.70; Si -2.07 -1.50 -0.70; Si -0.02 3.05 0.00; Si -0.02 -3.05 0.00"}}, "added, as an interstitial": {"solution energy, eV": {"r²SCAN": 2.64, "PBEsol": 2.8, "RPBE": 2.48, "optB86b-vdW": 2.52}, "agreement": "r²SCAN, PBEsol, RPBE and optB86b-vdW put it from 2.48 to 2.80 eV, a spread of 12% of r²SCAN's value.", "in r²SCAN": {"form": "The guest lies off the sites, 1.87 Å from the nearest.", "guest's nearest atoms' distances, Å": {"Si": [2.21, 2.21, 2.32, 2.35], "Rh": [2.47, 2.47, 2.48, 2.48, 2.56, 2.78]}, "guest's Bader charge, e": 0.35, "guest's Bader volume, Å³": 9.2, "guest's moment, μB": 2.88, "relaxation volume, Å³": 16.7, "guest's moment in the other methods, μB": {"PBEsol": 1.37, "RPBE": 2.15, "optB86b-vdW": 1.6}, "atoms around the guest (x y z from it, Å)": "Si 0.17 -1.84 -1.22; Si 0.17 1.84 -1.22; Si -0.64 0.00 2.23; Si 2.33 0.00 -0.23; Rh 1.20 1.77 1.23; Rh 1.20 -1.77 1.23; Rh -1.61 1.77 0.64; Rh -1.61 -1.77 0.64; Rh -1.61 0.00 -1.99; Rh 1.16 0.00 -2.52; Si -3.29 0.00 -0.27", "strain energy of the fixed cell, eV": 0.15}}}, "compared": {"Rh-rich": {"lowest of these sites": {"r²SCAN": "Si site", "PBEsol": "Si site", "RPBE": "Si site", "optB86b-vdW": "Si site"}, "each route's highest saddle over the guest on its lowest site, eV": {"as an interstitial": {"r²SCAN": 2.97, "PBEsol": 2.92, "RPBE": 2.74, "optB86b-vdW": 2.77}, "by Rh vacancies": {"r²SCAN": 6.65, "PBEsol": 5.92, "RPBE": 5.72, "optB86b-vdW": 5.64}}, "lowest of these routes": {"r²SCAN": "as an interstitial", "PBEsol": "as an interstitial", "RPBE": "as an interstitial", "optB86b-vdW": "as an interstitial"}}, "Si-rich": {"lowest of these sites": {"r²SCAN": "Rh site", "PBEsol": "Rh site", "RPBE": "Rh site", "optB86b-vdW": "Rh site"}, "each route's highest saddle over the guest on its lowest site, eV": {"as an interstitial": {"r²SCAN": 3.78, "PBEsol": 4.36, "RPBE": 3.78, "optB86b-vdW": 3.98}, "by Rh vacancies": {"r²SCAN": 4.08, "PBEsol": 3.81, "RPBE": 3.59, "optB86b-vdW": 3.71}}, "lowest of these routes": {"r²SCAN": "as an interstitial", "PBEsol": "by Rh vacancies", "RPBE": "by Rh vacancies", "optB86b-vdW": "by Rh vacancies"}}}, "notes_on_the_results": {"doubts": ["The route by Rh vacancies has doubts, which its own record lists."]}, "run_times": ["r²SCAN relaxation of the perfect supercell, in our DFT code (96 atoms): 36 s on 16 vCPUs (AMD EPYC).", "r²SCAN single points at the full cutoff, on the fine mesh with a search for lower electronic states, and on the coarse mesh, in our DFT code, 9 runs (96 to 97 atoms): 25 to 72 s each on one H100.", "single points in PBEsol, RPBE, optB86b-vdW, in our DFT code, 4 runs (96 to 97 atoms): 10 to 98 s each on one H100.", "relaxations of a reference crystal or molecule in each functional, in our DFT code, 8 runs (1 to 8 atoms): 6 to 96 s each on 8 vCPUs (AMD EPYC, AMD EPYC 9755).", "a search for single sites' forms with the learned potential PET-OMat-S 1.0, which only proposes structures, 2 runs (96 atoms): 42 to 55 s each on 4 vCPUs (Intel Xeon).", "r²SCAN relaxations of one site, in our DFT code, 2 runs (96 atoms): 137 to 209 s each on 8 vCPUs (AMD EPYC 9755, Intel Xeon 6975P-C).", "a search for forms and paths with the learned potential PET-OMat-S 1.0, which only proposes structures (97 atoms): 561 s on 8 vCPUs (Intel Xeon).", "a stretch of the search for the lowest path, which is many r²SCAN relaxations and elastic bands, in our DFT code (97 atoms): 426 s on one H100."]}